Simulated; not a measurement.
{"formula": "Ca5Au2Bi", "space_group": "I4/mcm", "property": "Bader charges", "method": {"name": "r²SCAN, with Bader's analysis of the density", "program": "our DFT code", "known_error": "In our tests on over 100 crystals, our DFT code's and VASP's mean charges of an element differed by 0.01 e in the median, and by about 0.3 e at most, in perchlorates, where our DFT code's match a calculation with all the electrons."}, "notes": ["A Bader charge is not an oxidation state: in a salt it's usually smaller, and in an alloy it also counts how the atoms share the space.", "Our own script averages the atoms' charges, and gives any maximum of the density on a bond between two like atoms of a non-metal or metalloid to those atoms.", "Electrons between the atoms, as in an electride, count as an atom's unless the density has a maximum there.", "The values leave out spin–orbit coupling."], "caution": "The crystal's structure or ground state is in some doubt; see the notes after the results.", "structure": {"cell": {"a": 8.026, "c": 14.677}, "sites": [["Ca", "4c", 0, 0, 0], ["Ca", "16l", 0.1687, 0.6687, 0.1369], ["Au", "8h", 0.3726, 0.8726, 0], ["Bi", "4a", 0, 0, 0.25]], "relaxed_in": "r²SCAN", "starting_structure": "a calculated one, made by putting other elements into a structure from the Materials Project or the Crystallography Open Database and relaxing it with the learned potential PET-OMat"}, "values": {"mean_charges_e": {"Ca": 1.3, "Au": -2.08, "Bi": -2.32}, "mean_basin_volumes_Å3": {"Ca": 17.3, "Au": 43.8, "Bi": 62.2}}, "ground_state": {"method": "r²SCAN", "program": "our DFT code", "energy_above_hull_meV_per_atom": 19, "magnetic_order": "ferromagnetic"}, "notes_on_the_results": {"notes": ["The remaining notes are on the crystal's structure and ground state.", "DFT often gives a metal weak moments that the real one lacks, so this one's may not be real."]}, "run_times": {"this_property": ["Our DFT code, r²SCAN single point with Bader charges (16 atoms, 200 k-points, spin-polarised): 61 s on 16 vCPUs (AMD EPYC)."]}}